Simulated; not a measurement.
{"formula": "Cd2SbP2I", "space_group": "C2/c", "property": "band gap", "method": {"name": "HSE06, without phonons or spin–orbit coupling, but for the values that name the coupling", "program": "dft", "known_error": "In our tests on 150 semiconductors to which it gave 1 to 4 eV, HSE06 missed the measured gap by 0.3 eV on average, and was up to about 1 eV too narrow in ionic ones."}, "notes": ["HSE06's band edges were sought on its k-mesh, at points where the ground state's bands lie at or near their edges, and where its own levels pointed to a narrower gap. So a place that symmetry doesn't fix is usually taken from those bands, and is only rough.", "The change that spin–orbit coupling makes to the gap is from HSE06 made self-consistent with it.", "Coordinates of k are in the reciprocal axes of the conventional cell."], "values": {"band_gap_eV": 1.99, "gap_type": "indirect", "valence_top_at": "near k = (0.8, 0.06, −0.19)", "conduction_bottom_at": "near k = (0, 0.5, 0)", "least_direct_gap_eV": 2.31, "least_direct_gap_at": "near k = (0.46, 0, 0.24)", "band_gap_with_spin_orbit_eV": 1.98, "least_direct_gap_with_spin_orbit_eV": 2.3}, "structure": {"cell": {"a": 8.691, "b": 9.681, "c": 7.816, "beta": 99.12}, "sites": [["Cd", "8f", 0.2274, 0.1338, 0.2853], ["Sb", "4e", 0, 0.7793, 0.25], ["P", "8f", 0.1102, 0.0432, 0.974], ["I", "4e", 0, 0.3696, 0.25]], "relaxed_in": "r²SCAN+rVV10", "starting_structure": "a calculated one, made by putting other elements into a structure from the Materials Project or the Crystallography Open Database and relaxing it with the learned potential PET-OMat"}, "ground_state": {"method": "r²SCAN+rVV10", "program": "dft", "energy_above_hull_meV_per_atom": 14, "band_gap_eV": 1.6, "band_gap_with_spin_orbit_eV": 1.6, "magnetic_order": "none"}, "run_times": {"this_property": ["HSE06 single point with band energies, 2 runs (12 atoms): 27 s (18 k-points, bands at 3 k-points) and 28 s (45 k-points, bands at 8 k-points) on 16 vCPUs (Intel Xeon).", "HSE06+SOC single point with band energies (12 atoms, 18 k-points, bands at 3 k-points): 1.8 min on 32 vCPUs (Intel Xeon).", "Together these used 71 vCPU-minutes."]}}